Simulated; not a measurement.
{"formula": "InGa2N3", "space_group": "Cmc2_1", "property": "point defect", "of": {"defect": "N on In's site"}, "method": {"name": "r²SCAN supercell at one k-point, searched from several starting structures in PBEsol, corrected for its size, and set against HSE06's band edges", "program": "VASP 6.6.1, with our DFT code for the band edges and the permittivity, and pydefect 0.10.1 for the correction", "known_error": "This sort of defect wasn't checked systematically, but donors' levels deeper than 0.1 eV were 0.4 eV from measured ones on average, and anion vacancies' 0.6 eV; formation energies were 0.5 eV off for Schottky and Frenkel pairs, nearly all in halides, and a like calculation of neutral oxygen vacancies was 0.8 eV off."}, "notes": ["Charges from +2 to −2 were calculated, in a supercell of 72 atoms whose images lie 9.9 Å apart. There, at one mean-value k-point, away from Γ, VASP relaxed 20 defect structures with PBEsol, and then, with r²SCAN, the best at each charge that the defect held. A relaxation stops, often at its first step in the second functional, once it is predicted to gain under 4 meV more in the first or 8 meV in the second, and that gain is counted. One that runs out of steps may have up to 50 meV left. The size correction (after Kumagai and Oba) uses a static permittivity of 10.6 to 12.0 by axis.", "Only the nearest neighbours are listed, so longer bonds may be left out.", "The remaining notes are on the crystal's structure and ground state.", "The gap in r²SCAN is typically 20 to 30% too narrow, by our tests."], "caution": "Some of these results are doubtful; see the notes after them.", "structure": {"cell": {"a": 9.919, "b": 5.72, "c": 5.335}, "sites": [["In", "4a", 0, 0.1751, 0], ["Ga", "8b", 0.1705, 0.3366, 0.4968], ["N", "4a", 0, 0.1926, 0.5935], ["N", "8b", 0.1804, 0.3467, 0.1304]], "relaxed_in": "r²SCAN", "starting_structure": "a calculated one from the Materials Project"}, "values": {"host_band_gap_eV": 2.16, "stable_charges": null, "transition_levels": [{"charges": "+2/0", "above_valence_band_eV": null, "below_conduction_band_eV": null}], "formation_energy_with_fermi_level_at_valence_band_top_eV": {"+2": null, "+1": 6.16, "0": 6.46, "-1": 9.03}, "formation_energy_with_fermi_level_in_mid_gap_eV": 6.46, "growth_for_these_energies": {"chemical_potentials_from_elements_at_0_K_eV": {"N": -0.2, "In": 0.0}, "in_equilibrium_with": ["the phases into which the crystal would decompose, in its place", "elemental In", "solid InN from the Materials Project"]}}, "ground_state": {"method": "r²SCAN", "program": "our DFT code", "energy_above_hull_meV_per_atom": 12, "magnetic_order": "none"}, "notes_on_the_results": {"notes": ["Aligned by the mean electrostatic potential, HSE06's valence-band top lies 0.53 eV below r²SCAN's, and its conduction-band bottom 0.23 eV above r²SCAN's, whose gap is 1.40 eV with the supercell's settings. Unless it is said below, a deep level stays put while those edges move, so its depth changes by that edge's shift.", "No negative state was found to be stable in the gap (though the crossing (0/−1) lies only 0.41 eV inside the conduction band).", "At a charge of +2, it has 3 N at 1.36 to 1.39 Å, where In had 4 N at 2.16 Å (of which 1 N is now 2.95 Å away), and lies 0.7 Å off the site, and 3 N atoms have moved 0.6 to 0.7 Å towards the defect's site. At a charge of 0, it has 1 N at 1.16 Å, where In had 4 N at 2.16 Å (of which 3 N are now 2.56 to 2.71 Å away), and lies 0.6 Å off the site.", "By these energies the crystal can't form from N₂ at 1000 K and 1 bar (−1.03 eV for N), so, of the growths that its competing phases allow, the one that needs the least of that gas is taken, whether or not it is the best. These energies put the crystal 12 meV per atom above its competing phases of other formulas, which is within the functional's error, so it is taken as level with them, which narrows the chemical potentials' range or fixes them.", "The following capture's numbers are only for information, and aren't settled, since the energy of one of its two charges isn't. At a charge of +2 the defect can capture an electron from the conduction-band bottom, which frees 1.23 eV. The atoms then move, by 8.8 amu^½ Å in mass-weighted distance, and give 0.62 eV to phonons, so the emission peaks at 0.61 eV. Of that relaxation, 0.14 eV is the correction for the cell's size, mostly for the ions' polarisation beyond it. The motion and its forces are only those within the cell. By the forces that set off that motion, the phonons' mean energy is 59 meV, and so the Huang–Rhys factor is 10. That makes the band 0.45 eV wide at half its height in the cold, and 0.50 eV at 300 K. The two states' parabolas cross 0.15 eV up, which is the classical barrier to capture without light. Any error in HSE06's gap passes into these energies. This capture is at the level (+2/+1), 0.94 eV above the valence-band top and 1.23 eV below the conduction-band bottom. That isn't among the levels above, since the state at a charge of +1 misses being stable by 0.32 eV where it comes nearest. In that state, with one unpaired electron and 50% of the atoms' spin on one N, it has 3 N at 1.46 Å, where In had 4 N at 2.16 Å (of which 1 N is now 2.83 Å away), and lies 0.5 Å off the site.", "A separate search, for the crystal's doping limits, found this defect lower, with a formation energy at the valence-band top of 4.51 eV at a charge of +3 and 4.89 eV at +2. So which charges are stable isn't settled, nor is any level or energy that this undercuts.", "These numbers aren't settled, and are only for information. The charges that came out stable are +2 and 0. With the Fermi level at the valence-band top, the formation energy came out at 5.22 eV at a charge of +2. Counted from the valence-band top, the runs put the level (+2/0) at 0.62 eV.", "With the Fermi level at the valence-band top, the formation energy is 12.12 eV at a charge of −2. By these runs that charge is never stable, and in a larger cell the defect may not keep it."]}, "run_times": {"this_property": ["Our DFT code, r²SCAN single point (12 atoms, 72 k-points): 5 s on 4 vCPUs (Intel Xeon 6975P-C).", "Our DFT code, HSE06 single point (12 atoms, 90 k-points): 46 s on 16 vCPUs (AMD EPYC).", "Our DFT code, r²SCAN single point with band energies (12 atoms, 150 k-points, bands at 4 k-points): 10 s on 4 vCPUs (AMD EPYC 9R45).", "Our DFT code, r²SCAN DFPT Γ-point phonons, permittivity and Born charges with their ground state (12 atoms, 144 k-points, 576-point k-mesh for the density and further k-points of its own for the field's response): 6.2 min on 4 vCPUs (AMD EPYC).", "pydefect, finite-size charge corrections, 21 runs: 2 to 4 s each on 4 vCPUs, summing to 66 s.", "Its runs, timed or not, include those on the perfect crystal, and any on an element, but not those behind its hull of competing phases."]}}